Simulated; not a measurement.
{"formula": "TiTa6Ru2", "space_group": "C2/m", "property": "relaxed structure and formation energy", "method": {"name": "r²SCAN", "program": "dft", "known_error": "On alloys and other crystals with few anions or none in our tests, it missed measured formation enthalpies by 0.05 eV per atom and volumes by 1.5% on average. Its competing phases and elements may have used any of our builds. Put on one zero, their energies agreed within 0.13 meV per atom in nine of ten, but about one magnetic run in fifty ended in another state."}, "notes": ["A learned potential took the relaxation's first steps, and DFT finished it. No distortion of lower symmetry was looked for, except any that an order of spins or orbitals brings, so the crystal may be unstable against one.", "The values with spin–orbit coupling rest on a further run, with no atom moved. All the others leave it out.", "The hull is built from a list of measured and predicted phases of these elements, in the same method. Most of those were relaxed by a learned potential and then loosely by DFT, which in a few left the potential's cell as it was.", "In our tests the cohesive energies of 22 transition metals missed by 0.4 eV per atom on average, and a compound carries its elements' errors in proportion.", "The states at the Fermi level are averaged over about 0.1 eV.", "A label such as Ta1 counts that element's sites, in the structure's order.", "The formation energy is relative to ω-Ti (lower in r²SCAN than its usual form), bcc Ta and hcp Ru.", "Our list of phases has no other structure of this formula, so none was compared."], "structure": {"cell": {"a": 10.32, "b": 3.181, "c": 9.733, "beta": 109.72}, "sites": [["Ti", "2a", 0, 0, 0], ["Ta", "4i", 0.0034, 0, 0.3286], ["Ta", "4i", 0.3266, 0, 0.1116], ["Ta", "4i", 0.3297, 0, 0.4372], ["Ru", "4i", 0.3376, 0, 0.7824]], "relaxed_in": "r²SCAN", "before_relaxation": {"source": "a calculated one from the Alexandria database", "space_group": "C2/m", "cell": {"a": 10.333, "b": 3.204, "c": 9.769, "beta": 109.48}, "sites": [["Ti", "2a", 0, 0, 0], ["Ta", "4i", 0.003, 0, 0.3291], ["Ta", "4i", 0.3272, 0, 0.1113], ["Ta", "4i", 0.3303, 0, 0.4381], ["Ru", "4i", 0.3379, 0, 0.7829]]}}, "values": {"formation_energy_eV_per_atom": -0.3, "energy_above_hull_meV_per_atom": 41, "cohesive_energy_eV_per_atom": 7.52, "band_gap_eV": 0.0, "states_at_fermi_level_per_eV_per_atom": 0.61, "unenhanced_sommerfeld_coefficient_mJ_per_K2_per_mol_of_atoms": 1.43, "density_g_per_cm3": 14.75, "volume_Å3_per_atom": 16.71, "magnetic_order": "none", "formation_energy_with_spin_orbit_eV_per_atom": -0.305, "band_gap_with_spin_orbit_eV": 0.0, "states_at_fermi_level_with_spin_orbit_per_eV_per_atom": 0.61, "dimensions_of_bonding": 3, "is_polar": false, "nearest_neighbours_Å": {"Ta–Ta": 2.73, "Ti–Ru": 2.73, "Ta–Ru": 2.75}, "neighbours": {"Ti": "4 Ru at 2.73 Å, 8 Ta (4 at 2.87, 2 at 3.17 and 2 at 3.19 Å) and 2 Ti at 3.18 Å", "Ta1": "3 Ru (2 at 2.75 and 1 at 3.31 Å), 10 Ta at 2.78 to 3.36 Å and 1 Ti at 3.19 Å", "Ta2": "7 Ta (4 at 2.73 to 2.78 and 3 at 3.16 to 3.18 Å), 4 Ru (2 at 2.77, 1 at 3.24 and 1 at 3.26 Å) and 3 Ti (2 at 2.87 and 1 at 3.17 Å)", "Ta3": "3 Ru (2 at 2.75 and 1 at 3.33 Å) and 11 Ta at 2.84 to 3.31 Å", "Ru": "2 Ti at 2.73 Å, 10 Ta (6 at 2.75 to 2.77 and 4 at 3.24 to 3.33 Å) and 2 Ru at 3.18 Å"}, "lowest_mixture_of_other_formulas": [{"formula": "Ta5Ru", "space_group": "C2/m", "share_of_atoms": 0.667, "formation_energy_eV_per_atom": -0.229, "structure_is_from": "Alexandria"}, {"formula": "TiRu", "space_group": "Pm-3m", "share_of_atoms": 0.222, "formation_energy_eV_per_atom": -0.839, "structure_is_from": "the Materials Project"}, {"formula": "Ta", "space_group": "P-42_1m", "share_of_atoms": 0.111, "formation_energy_eV_per_atom": -0.01, "lies_below_the_elements_reference": true, "structure_is_from": "the Materials Project"}], "energy_above_that_mixture_meV_per_atom": 41}, "notes_on_the_results": {"notes": ["No lower state came from starting with parallel spins."]}, "run_times": {"relaxation_and_ground_state": ["The learned potential PET-MAD, first guess at the structure, which DFT may not use (9 atoms): 9 s on 4 vCPUs (AMD EPYC).", "r²SCAN single point, 2 runs (9 atoms): 11 s (225 k-points, light settings) and 16 s (80 k-points, spin-polarised) on 4 vCPUs (AMD EPYC).", "r²SCAN single point, 3 runs (9 atoms): from 8 s (225 k-points, spin-polarised, light settings) to 10 s (576 k-points) on 16 vCPUs (AMD EPYC), summing to 27 s.", "r²SCAN relaxation, 2 runs (9 atoms): 14 s (288 k-points, 6 steps) and 16 s (576 k-points, 4 steps) on 16 vCPUs (AMD EPYC).", "r²SCAN single point with band energies (9 atoms, 288 k-points, bands at 486 k-points): 13 s on 16 vCPUs (AMD EPYC).", "r²SCAN single point with density of states (9 atoms, 135 k-points, 1,080-point k-mesh for the density of states): 12 s on 16 vCPUs (AMD EPYC).", "r²SCAN+SOC single point with density of states (9 atoms, 135 k-points, 1,080-point k-mesh for the density of states): 32 s on 16 vCPUs (AMD EPYC).", "Together these used 33 vCPU-minutes."]}}